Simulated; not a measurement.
{"formula": "Ge2O3F2", "space_group": "P-1", "property": "lattice thermal conductivity", "of": {"temperature_K": 300}, "method": {"name": "the phonons' Boltzmann equation with three-phonon, four-phonon and isotope scattering, and wave-like tunnelling between branches, on forces from r²SCAN", "program": "The DFT code, phono3py 4.13 and FourPhonon 1.3, with our own scripts for the force constants", "known_error": "In our test of r²SCAN near 300 K on 44 crystals that are bonded in three dimensions, it lay typically 13% above single crystals' measured values and 50% above polycrystals', and one in ten was off by a factor of 2."}, "notes": ["The crystal is taken as perfectly ordered, and any mixing of its elements on one kind of site, as in a solid solution, would usually lower the conductivity, and greatly if their masses differ widely.", "The conductivity is a mean over directions, for the perfect lattice as it is at 0 K, whether or not that survives to this temperature.", "The force constants were fitted to the forces in 142 randomly displaced supercells, with Born charges found by perturbation theory with r²SCAN.", "The strongest bonds set the cubic forces' share, which says little of a loosely held atom.", "The carriers' medians are weighted by the heat that each mode carries, and that of the free path needn't be the product of the other two. These medians follow whichever modes still carry the heat, so more scattering can raise them.", "Branches are counted from the lowest at each wavevector.", "The phonons' mesh has 567 wavevectors, and a listed mode's share of the heat is that of all its equivalent wavevectors together. The modes nearest Γ also stand for the longer waves that the mesh misses, so their shares, and those of the lowest frequencies, depend on the mesh.", "Tunnelling between branches is in the conductivity, and is left out of the shares of the heat and of the medians.", "An element's sites are numbered in the order in which the structure lists them.", "Wavevectors q are in the reciprocal axes of the conventional cell.", "The remaining notes are on the crystal's structure and ground state.", "The gap in r²SCAN is typically 20 to 30% too narrow, by our tests."], "values": {"conductivity_W_per_m_K": 8.6, "conductivity_by_axis_W_per_m_K": {"a": 8.1, "b": 9.6, "c": 8.3}, "principal_conductivities_W_per_m_K": [6.7, 7.7, 11], "isotopically_pure_conductivity_W_per_m_K": 8.6, "conductivity_in_100_nm_grains_W_per_m_K": 6.0, "conductivity_by_axis_within_one_100_nm_grain_W_per_m_K": {"a": 6.0, "b": 6.6, "c": 5.7}, "frequency_below_which_heat_is_carried_in_100_nm_grains_cm-1": {"50%": 109, "90%": 280}, "percent_of_heat_by_the_lowest_three_branches_in_100_nm_grains": 71, "lattice_thermal_diffusivity_mm2_per_s": 2.8, "isochoric_heat_capacity_MJ_per_m3_K": 3.08, "heat_carriers": {"median_free_path_nm": 31, "median_speed_km_per_s": 3.8, "median_lifetime_ps": 7.3, "percent_of_heat_capacity_that_carries_half_the_heat": 0.94}, "frequency_below_which_heat_is_carried_cm-1": {"50%": 91, "90%": 240}, "percent_of_heat_by_frequency_cm-1": {"0 to 50": 16, "50 to 100": 41, "100 to 150": 22, "150 to 200": 7, "200 to 250": 5, "250 to 300": 4, "300 to 350": 2, "over 350": 4}, "percent_of_heat_by_branch": {"1": 24, "2": 31, "3": 25, "4": 2, "5": 2, "6": 2, "7 to 42": 15}, "modes_that_carry_the_most_heat": [{"branch": 3, "at": "q = (0, 1/9, 0)", "equivalent_wavevectors": 2, "frequency_cm-1": 55, "speed_km_per_s": 7.5, "lifetime_ps": 34, "percent_of_heat": 4.2}, {"branch": 2, "at": "q = (0, 0, 1/7)", "equivalent_wavevectors": 2, "frequency_cm-1": 30, "speed_km_per_s": 3.7, "lifetime_ps": 69, "percent_of_heat": 2.1}, {"branch": 1, "at": "q = (0, 0, 1/7)", "equivalent_wavevectors": 2, "frequency_cm-1": 26, "speed_km_per_s": 3.5, "lifetime_ps": 68, "percent_of_heat": 1.9}, {"branch": 3, "at": "q = (1/9, 0, 0)", "equivalent_wavevectors": 2, "frequency_cm-1": 57, "speed_km_per_s": 7.0, "lifetime_ps": 14, "percent_of_heat": 1.8}, {"branch": 3, "at": "q = (0, 0, 1/7)", "equivalent_wavevectors": 2, "frequency_cm-1": 58, "speed_km_per_s": 7.0, "lifetime_ps": 16, "percent_of_heat": 1.8}, {"branch": 1, "at": "q = (1/9, −1/9, 0)", "equivalent_wavevectors": 2, "frequency_cm-1": 38, "speed_km_per_s": 3.6, "lifetime_ps": 60, "percent_of_heat": 1.7}, {"branch": 3, "at": "q = (0, 1/9, −1/7)", "equivalent_wavevectors": 2, "frequency_cm-1": 66, "speed_km_per_s": 7.0, "lifetime_ps": 13, "percent_of_heat": 1.4}, {"branch": 3, "at": "q = (1/9, 0, −1/7)", "equivalent_wavevectors": 2, "frequency_cm-1": 61, "speed_km_per_s": 6.7, "lifetime_ps": 12, "percent_of_heat": 1.4}], "heat_capacity_weighted_anharmonic_linewidth_percent_of_frequency": 1.6, "cubic_forces_at_classical_thermal_displacements_percent_of_harmonic": 12, "four_phonon_percent_of_heat_carrying_phonons_scattering": 7, "tunnelling_percent_of_conductivity": 5}, "structure": {"cell": {"a": 4.57, "b": 5.103, "c": 6.405, "alpha": 101.47, "beta": 109.45, "gamma": 93.33}, "sites": [["Ge", "2i", 0.088, 0.2324, 0.19], ["Ge", "2i", 0.4093, 0.2987, 0.7919], ["O", "2i", 0.1234, 0.1164, 0.8959], ["O", "2i", 0.2873, 0.6262, 0.9039], ["O", "2i", 0.3206, 0.5421, 0.303], ["F", "2i", 0.0981, 0.2371, 0.4977], ["F", "2i", 0.4757, 0.0324, 0.294]], "relaxed_in": "r²SCAN", "starting_structure": "a calculated one from the Open Quantum Materials Database"}, "ground_state": {"method": "r²SCAN", "program": "dft", "energy_above_hull_meV_per_atom": 89, "magnetic_order": "none"}, "notes_on_the_results": {"notes": ["The direction of the lowest principal value lies 34° from a.", "The conductivity would be 8% higher without four-phonon scattering, and unchanged in the relaxation-time approximation.", "Our own correction for the longest sound waves, which phono3py's mesh samples poorly, gives 13% of the conductivity.", "The grains' walls are taken to scatter every phonon. The conductivity in grains includes 0.44 W/(m K) of tunnelling, which was calculated again with the walls' scattering added to the modes' widths. The values by axis within one grain include tunnelling.", "Tunnelling isn't calculated again for the mean values without four-phonon scattering and with one isotope of each element, but is held at 0.43 W/(m K).", "By the fitted force constants, the lowest optical mode at Γ is 154 cm⁻¹, with 87% of its kinetic energy on Ge (47% on Ge1 and 40% on Ge2); and the lowest mode of the waves that double the cell, at q = (0, 0, 1/2), is 71 cm⁻¹, with 74% of its kinetic energy on Ge (40% on Ge1 and 34% on Ge2) and 21% on O. A mode can be low because its atoms are heavy, so these shares needn't show which atom is held most loosely.", "A separate calculation of its harmonic spectrum, by frozen waves, found no imaginary mode at its own wavevectors."]}, "run_times": {"this_property": ["Drawing of randomly displaced supercells: 3 s on 4 vCPUs (AMD EPYC).", "r²SCAN single point, 54 runs: from 5 s to 18 s (both of those: 70 atoms, 2×2×2 k-mesh) on 16 vCPUs, summing to 7.9 min.", "r²SCAN single point, 92 runs: from 8 s (42 atoms, 6 k-points) to 20 s (56 atoms, 2×2×2 k-mesh) on 4 vCPUs (AMD EPYC), summing to 22 min.", "r²SCAN DFPT permittivity and Born charges with their ground state (14 atoms, 120 k-points, further k-points of its own for the field's response): 53 s on 16 vCPUs (Intel Xeon).", "phono3py and FourPhonon, phonon Boltzmann transport with three-phonon scattering and randomly sampled four-phonon processes, after a fit of force constants to given forces (14 atoms, 567 three-phonon q-points): 16 min on 16 vCPUs (AMD EPYC).", "Together these used 8.0 vCPU-hours."]}}